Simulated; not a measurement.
{"formula": "Hg0.733V0.267Se", "space_group": "F-43m", "property": "random alloy", "of": {"alloy": "Hg1-xVxSe", "x": 0.267}, "method": {"name": "r²SCAN+rVV10 on a special quasirandom cell of 60 atoms, at 0 K and without the entropy of mixing", "program": "The DFT code, and icet 4.0 for the arrangement", "known_error": "We have no test on such alloys, and in our tests on eight alloys of two metals, the mixing energy missed the measured or fitted one by 17 meV per atom on average, and by 48 in Cu–Au."}, "notes": ["The cell's spins were started in the ferromagnetic order that was found for VSe. No other start was tried, so a lower state may exist, and a real alloy's spins may be disordered. The mixing energy is taken from each end member's own lowest state, which for HgSe has no moments.", "In our tests on metals, r²SCAN made strong magnets' moments 14% too large on average, and gave moments to many that have no magnetic order, which can also shift a mixing energy.", "Without a U, r²SCAN's gap in a compound with moments on an open d shell can be several times too narrow, or missing.", "The distances are means over each shared site's 4 nearest atoms.", "The formation energy is relative to bcc V, solid Hg and trigonal Se."], "caution": "Some of these results are doubtful; see the notes after them.", "values": {"mixing_energy_meV_per_atom": 8.7, "interaction_parameter_eV_per_shared_site": 0.089, "formation_energy_eV_per_atom": -0.323, "net_spin_moment_μB_per_atom": 0.38, "mean_sizes_of_spin_moments_in_atomic_spheres_μB": {"V": 2.26}, "density_g_per_cm3": 7.18, "volume_Å3_per_atom": 27.7, "volume_above_vegards_law_percent": 0.7, "mean_nearest_neighbour_distances_Å": {"Hg–Se": 2.68, "V–Se": 2.49}}, "structure": {"cell": {"a": 6.052}, "sites": [[{"Hg": 0.733, "V": 0.267}, "4a", 0, 0, 0], ["Se", "4c", 0.25, 0.25, 0.25]], "relaxed_in": "r²SCAN+rVV10", "starting_structure": "one between the relaxed HgSe and VSe, both begun in the structure of HgSe, which is a measured one from the Crystallography Open Database"}, "ground_state": {"method": "r²SCAN+rVV10", "program": "dft", "energy_above_hull_meV_per_atom": 168}, "notes_on_the_results": {"notes": ["By a learned potential, VSe would distort in this structure and gain 18 meV per atom. Its energy and volume leave that out, while the alloy's cell was free to distort, so the mixing energy may be too low, and the departure from Vegard's law may be the distortion's.", "Among measured and predicted phases the hull is of HgSe (P3_221), V3Se4 (C2/m) and Hg, and lies 159 meV per atom below the end members in this structure, from which the mixing energy is taken.", "The mixing energy takes the end members on the cell's own k-points, and would be 8.7 meV per atom with them on their usual meshes. In our tests on small cells of metals, the k-points left errors of up to 4 meV per atom in the mixing energy.", "The structure is the supercell's average, in HgSe's symmetry, and the atoms lie up to 0.42 Å from its sites. A learned potential took the relaxation's first steps, and DFT finished it.", "The HgSe on the hull lies 24 meV per atom below its usual form, which is in space group F-43m (COD 9000047)."]}, "run_times": {"this_property": ["The learned potential PET-MAD, first guess at the structure, which DFT may not use (2 atoms): 10 s on 4 vCPUs (Intel Xeon).", "r²SCAN+rVV10 single point, 4 runs (2 atoms): from 5 s (6×6×6 k-mesh, spin-polarised) to 7 s (1,024 k-points, spin-polarised, light settings) on 4 vCPUs (AMD EPYC), summing to 22 s.", "r²SCAN+rVV10 relaxation, 2 runs (2 atoms): 11 s (12×12×12 k-mesh, 5 steps) and 12 s (15×15×15 k-mesh, 3 steps) on 4 vCPUs (AMD EPYC).", "r²SCAN+rVV10 single point with band energies, 3 runs (2 atoms, 9×9×9 k-mesh): from 5 s (bands at 2 k-points) to 9 s (bands at 413 k-points) on 4 vCPUs (AMD EPYC), summing to 21 s.", "r²SCAN+rVV10 single point with density of states (2 atoms, 13×13×13 k-mesh): 7 s on 4 vCPUs (AMD EPYC).", "r²SCAN+rVV10+SOC single point with density of states (2 atoms, 13×13×13 k-mesh): 27 s on 4 vCPUs (AMD EPYC).", "r²SCAN+rVV10+SOC single point with band energies (2 atoms, 13×13×13 k-mesh, bands at 7 k-points): 14 s on 4 vCPUs (AMD EPYC).", "The learned potential PET-OMat, first guess at the structure, which DFT may not use (2 atoms): 8 s on 4 vCPUs (AMD EPYC).", "r²SCAN+rVV10 single point, 14 runs: from 3 s (2 atoms, 11×11×11 k-mesh, spin-polarised, light settings) to 49 s (2 atoms, 1,920 k-points, spin-polarised) on 4 vCPUs, summing to 3.1 min.", "r²SCAN+rVV10 single point, 4 runs (spin-polarised): from 9 s (8 atoms, 432 k-points, light settings) to 15 min (60 atoms, 4×4×4 k-mesh) on 16 vCPUs, summing to 16 min.", "r²SCAN+rVV10 relaxation, 3 runs (2 atoms, spin-polarised): from 10 s (9×9×9 k-mesh, 2 steps) to 19 s (2,000 k-points, 5 steps) on 4 vCPUs (Intel Xeon), summing to 43 s.", "r²SCAN+rVV10 relaxation, 6 runs (spin-polarised): from 9 s (8 atoms, 256 k-points, 5 steps) to 17 min (60 atoms, 3×3×3 k-mesh, 7 steps) on 16 vCPUs, summing to 19 min.", "r²SCAN+rVV10 single point with band energies, 2 runs (2 atoms, 16×16×16 k-mesh, spin-polarised): 8 s (bands at 145 k-points) and 13 s (bands at 10 k-points) on 4 vCPUs.", "The learned potential PET-OMat, relaxations of the shaken end members, with the choice of their supercell (60 atoms): 1.7 min on 4 vCPUs (AMD EPYC).", "icet and the learned potential PET-OMat, search for a special quasirandom structure, and its relaxation to start DFT from (60 atoms): 36 s on 4 vCPUs (AMD EPYC).", "Together these used 9.9 vCPU-hours.", "Of these, the runs added for a random alloy's supercell (methods run: a learned potential, r²SCAN+rVV10) used 9.9 vCPU-hours.", "A calculation may also rest on runs that weren't added for it.", "Its runs, timed or not, include those on its pure end members."]}}